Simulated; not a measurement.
{"material": "amorphous Hf₀.₇Tm₀.₃O₁.₈₅ on InGaAs₂", "family": "amorphous insulators on silicon, germanium and other cubic channels", "design": {"channel": "InGaAs2", "host": "Hf", "guest": "Tm", "share": 0.3, "nitrogen": 0}, "what": "one periodic stack of amorphous Hf₀.₇Tm₀.₃O₁.₈₅ and InGaAs₂(001), with two interfaces", "formula": "Ga24Hf33In24Tm14As40O99", "method": "A stack is periodic, with two abrupt interfaces on InGaAs₂(001), and has no native oxide, interlayer, hydrogen or fixed charge. Both of the channel's faces end in Ga and In. The insulator has just enough extra anions to take the electrons of the faces' cut bonds. The channel is an unstrained, ordered cell of eight atoms, and not a random alloy. The insulator was melted and quenched between the faces by the learned potential PET-MAD, with every mass set to 25 u, under restraints that keep the channel whole, its back bonds free of anions, the anions apart and the film unpolarised. Then r²SCAN relaxed it for up to about eight steps at one k-point, with the channel's inner planes held, and lined up the two sides by the potentials at their atoms. The insulator's edges are medians over 6 cells of the glass alone, which PET-MAD quenched and r²SCAN relaxed. They are from PBE0 with 1/ε∞ of exact exchange, in one snapshot of PET-MAD's zero-point and 300 K vibrations. The channel's edges are HSE06's at r²SCAN's lattice, with the valence edge raised as spin–orbit coupling raises r²SCAN's. The code is our DFT code, but for the channel's lattice and spin–orbit shift and the glass's ε∞, which are VASP's.", "check_against_measurements": {"summary": "This method failed its check, against internal photoemission from one group on 12 channels and photoemission from seven groups on silicon. Between channels, a change in the insulator's conduction edge over the channel's valence edge was 0.68 eV off (root mean square), where 0.5 was allowed and predicting no change gives 0.70. A change of insulator was 0.69 eV off for electrons, against 0.64, and 0.87 for holes, against 0.92. Without silica, both were about twice as far off as predicting no change. Against internal photoemission, the conduction edges of insulators other than silica lay 0.5 eV too low on silicon, on average, and 0.5 eV too high on germanium. Barriers for holes were 0.7 eV too high on average, and Al₂O₃'s and HfO₂'s on silicon 0.9 to 2.3 eV too high. Nine of the alloy channels weren't compared, SiGe among them. The channel's gap, which the barrier for electrons subtracts, is unchecked, as are the density, the permittivity and the bonds.", "properties": {}}, "known_limit": "Where our DFT code holds a lanthanide's 4f shell in the core, it uses pslibrary's PAW files with an added f projector. That projector was set by agreement with VASP, so a repeat in VASP isn't wholly independent.", "caveats": ["The potential feels no long-range field, and it sets where the ions near the interface end up, and so the interface's dipole. Melting eight pairs again in r²SCAN moved their mean barriers by up to 0.7 eV, and the standard errors leave that out.", "A stack has a gap if r²SCAN gives it over 0.3 eV at its one k-point. The others are averaged in, and the mean is unsound if they are the majority.", "The learned potential treated Tm as Lu. DFT has Tm with its 4f shell in the core, so the edges leave out any 4f levels.", "By our own rule, a cell is partly crystallised if its cations' strongest Bragg peak is over half a perfect crystal's. Glassy ones have 0.15 to 0.4 of it, and some lie between.", "The hybrid's gaps of these glasses can miss those of real films by about 2 eV either way. Silica's is 9.9 eV against a measured 8.9 (Afanas'ev and Stesmans, 2000)."], "against_photoemission": "This very pair wasn't compared. In the check's HfO₂ on InGaAs₂, the insulator's conduction edge over the channel's valence edge is within 0.1 eV of one group's measured value, and the barrier for holes is 0.55 eV above what follows from that group's gap of the insulator. This design may miss by another amount.", "this_stack": {"electron_barrier_ev": 3.343, "hole_barrier_ev": 2.23, "r2scan_gap_at_one_k_point_ev": 1.127}, "mean_of_all_stacks": {"electron_barrier_ev": 3.047, "hole_barrier_ev": 2.526, "percent_with_a_gap": 100.0}, "partly_crystallised": false, "strongest_bragg_peak_of_the_cations": 0.22, "mean_atom_of_the_channel_faces": {"bonds_to_insulator_anions": 2.188, "bonds_to_insulator_cations": 0.062, "bonds_along_the_face": 0.0, "share_with_under_four_bonds": 0.0}, "largest_force_left_ev_angstrom": 0.093, "quench_ps": 13.8, "structure_from_learned_potential": {"lattice_angstrom": [[11.782, 0.0, 0.0], [0.0, 11.782, 0.0], [0.0, 0.0, 32.244]], "sites_fractional": [["Ga", 0.9935, 0.9672, 0.4462], ["In", 0.2812, 0.3255, 0.4747], ["Ga", 0.9716, 0.5077, 0.454], ["In", 0.2457, 0.7337, 0.4619], ["Ga", 0.4655, 0.9767, 0.4575], ["In", 0.7871, 0.2566, 0.4619], ["Ga", 0.525, 0.5139, 0.4521], ["In", 0.7271, 0.745, 0.4468], ["As", 0.1187, 0.3863, 0.4186], ["As", 0.3736, 0.1423, 0.4231], ["As", 0.1293, 0.8572, 0.4067], ["As", 0.3896, 0.6273, 0.4109], ["As", 0.6257, 0.3611, 0.4157], ["As", 0.8902, 0.1217, 0.4095], ["As", 0.5976, 0.8822, 0.4079], ["As", 0.8712, 0.625, 0.4045], ["Ga", 0.0049, 0.251, 0.3665], ["In", 0.2546, 0.0066, 0.3676], ["Ga", 0.9994, 0.748, 0.3634], ["In", 0.2507, 0.5015, 0.3663], ["Ga", 0.4991, 0.2461, 0.369], ["In", 0.7486, 0.0024, 0.3649], ["Ga", 0.4951, 0.749, 0.3631], ["In", 0.7415, 0.4885, 0.3639], ["As", 0.1151, 0.125, 0.3197], ["As", 0.385, 0.375, 0.3197], ["As", 0.1151, 0.625, 0.3197], ["As", 0.385, 0.875, 0.3197], ["As", 0.6151, 0.125, 0.3197], ["As", 0.885, 0.375, 0.3197], ["As", 0.6151, 0.625, 0.3197], ["As", 0.885, 0.875, 0.3197], ["Ga", 0.0, 0.0, 0.274], ["In", 0.25, 0.25, 0.274], ["Ga", 0.0, 0.5, 0.274], ["In", 0.25, 0.75, 0.274], ["Ga", 0.5, 0.0, 0.274], ["In", 0.75, 0.25, 0.274], ["Ga", 0.5, 0.5, 0.274], ["In", 0.75, 0.75, 0.274], ["As", 0.1151, 0.375, 0.2284], ["As", 0.385, 0.125, 0.2284], ["As", 0.1151, 0.875, 0.2284], ["As", 0.385, 0.625, 0.2284], ["As", 0.6151, 0.375, 0.2284], ["As", 0.885, 0.125, 0.2284], ["As", 0.6151, 0.875, 0.2284], ["As", 0.885, 0.625, 0.2284], ["Ga", 0.0, 0.25, 0.1827], ["In", 0.25, 0.0, 0.1827], ["Ga", 0.0, 0.75, 0.1827], ["In", 0.25, 0.5, 0.1827], ["Ga", 0.5, 0.25, 0.1827], ["In", 0.75, 0.0, 0.1827], ["Ga", 0.5, 0.75, 0.1827], ["In", 0.75, 0.5, 0.1827], ["As", 0.1151, 0.125, 0.137], ["As", 0.385, 0.375, 0.137], ["As", 0.1151, 0.625, 0.137], ["As", 0.385, 0.875, 0.137], ["As", 0.6151, 0.125, 0.137], ["As", 0.885, 0.375, 0.137], ["As", 0.6151, 0.625, 0.137], ["As", 0.885, 0.875, 0.137], ["Ga", 0.9961, 0.01, 0.0892], ["In", 0.243, 0.2547, 0.0924], ["Ga", 0.9908, 0.5116, 0.0917], ["In", 0.2457, 0.7501, 0.0885], ["Ga", 0.5019, 0.0003, 0.0929], ["In", 0.7444, 0.2549, 0.0896], ["Ga", 0.4988, 0.5095, 0.0899], ["In", 0.7494, 0.7475, 0.0898], ["As", 0.1105, 0.3881, 0.0482], ["As", 0.3872, 0.1302, 0.0515], ["As", 0.1155, 0.8887, 0.0425], ["As", 0.3872, 0.6375, 0.0379], ["As", 0.6189, 0.3948, 0.044], ["As", 0.8812, 0.1396, 0.0404], ["As", 0.6125, 0.8796, 0.0449], ["As", 0.8985, 0.6452, 0.0429], ["Ga", 0.9893, 0.2908, 0.9963], ["In", 0.277, 0.9986, 0.0017], ["Ga", 0.0064, 0.8126, 0.9831], ["In", 0.2716, 0.4758, 0.0013], ["Ga", 0.4918, 0.264, 0.0078], ["In", 0.7618, 0.9873, 0.9996], ["Ga", 0.4845, 0.7935, 0.9924], ["In", 0.7745, 0.5113, 0.9992], ["Hf", 0.4628, 0.3919, 0.8762], ["O", 0.4443, 0.5402, 0.9061], ["O", 0.8675, 0.8663, 0.9654], ["O", 0.7607, 0.9361, 0.5938], ["O", 0.6764, 0.4059, 0.7507], ["Hf", 0.6372, 0.6627, 0.5428], ["O", 0.3921, 0.9012, 0.968], ["O", 0.8202, 0.5117, 0.7921], ["Hf", 0.3003, 0.8946, 0.7158], ["O", 0.9198, 0.4109, 0.9641], ["Hf", 0.5953, 0.2647, 0.7707], ["O", 0.1426, 0.815, 0.8295], ["Hf", 0.117, 0.7891, 0.8929], ["O", 0.6864, 0.6912, 0.7961], ["O", 0.5985, 0.4377, 0.6641], ["O", 0.1568, 0.9058, 0.7586], ["O", 0.49, 0.6662, 0.8459], ["O", 0.1858, 0.9863, 0.8759], ["O", 0.7987, 0.1433, 0.5122], ["O", 0.5777, 0.8113, 0.5773], ["Hf", 0.1599, 0.3925, 0.592], ["Tm", 0.3739, 0.9543, 0.9018], ["Hf", 0.9089, 0.2732, 0.6191], ["Hf", 0.8171, 0.8965, 0.9022], ["O", 0.0973, 0.9963, 0.5743], ["O", 0.2586, 0.3641, 0.5383], ["O", 0.9483, 0.7977, 0.8771], ["O", 0.0477, 0.8533, 0.642], ["O", 0.2229, 0.748, 0.6009], ["O", 0.0873, 0.1918, 0.9691], ["O", 0.9211, 0.5209, 0.8843], ["O", 0.1732, 0.4277, 0.9452], ["O", 0.2954, 0.4777, 0.7218], ["O", 0.1513, 0.616, 0.8865], ["O", 0.4193, 0.5922, 0.6613], ["Tm", 0.2121, 0.924, 0.6213], ["O", 0.74, 0.0029, 0.8582], ["O", 0.2697, 0.0885, 0.9436], ["Hf", 0.243, 0.262, 0.9384], ["O", 0.8136, 0.4056, 0.5978], ["Tm", 0.9032, 0.4727, 0.5437], ["O", 0.2767, 0.638, 0.8006], ["O", 0.2781, 0.3393, 0.7853], ["O", 0.5103, 0.4, 0.814], ["O", 0.6451, 0.9687, 0.6862], ["O", 0.7042, 0.5418, 0.9413], ["Hf", 0.6458, 0.5306, 0.7971], ["O", 0.31, 0.4662, 0.8473], ["O", 0.0107, 0.2967, 0.5626], ["O", 0.4504, 0.8577, 0.7451], ["O", 0.1446, 0.2548, 0.7235], ["Hf", 0.3298, 0.6323, 0.8671], ["O", 0.3486, 0.8825, 0.484], ["O", 0.6245, 0.6096, 0.4805], ["O", 0.9062, 0.939, 0.5361], ["O", 0.727, 0.7555, 0.8837], ["O", 0.3278, 0.9472, 0.5668], ["Tm", 0.8577, 0.143, 0.8476], ["O", 0.2362, 0.7283, 0.7169], ["O", 0.8043, 0.6255, 0.5452], ["O", 0.0503, 0.521, 0.5767], ["O", 0.483, 0.1289, 0.7846], ["Hf", 0.4466, 0.8575, 0.5414], ["O", 0.1738, 0.9853, 0.6836], ["O", 0.7308, 0.6826, 0.6359], ["O", 0.6837, 0.1972, 0.8195], ["Tm", 0.67, 0.8458, 0.6366], ["O", 0.8847, 0.2701, 0.7407], ["Tm", 0.9757, 0.6226, 0.6818], ["Hf", 0.472, 0.4726, 0.7007], ["Hf", 0.366, 0.531, 0.5394], ["O", 0.8662, 0.9423, 0.665], ["O", 0.0044, 0.7599, 0.7228], ["Hf", 0.5412, 0.0085, 0.7345], ["O", 0.7974, 0.2329, 0.9006], ["O", 0.0411, 0.6836, 0.9518], ["O", 0.8828, 0.3976, 0.4822], ["Hf", 0.8532, 0.4335, 0.7386], ["Tm", 0.7744, 0.4137, 0.9016], ["O", 0.0138, 0.2784, 0.8144], ["Hf", 0.7903, 0.0827, 0.6964], ["Tm", 0.5355, 0.793, 0.7999], ["O", 0.731, 0.8019, 0.5099], ["O", 0.5944, 0.1833, 0.9783], ["O", 0.4993, 0.5571, 0.7549], ["O", 0.2966, 0.784, 0.8945], ["Tm", 0.1852, 0.2925, 0.8375], ["O", 0.924, 0.1085, 0.5995], ["O", 0.661, 0.1464, 0.7323], ["O", 0.4604, 0.3154, 0.7311], ["O", 0.3421, 0.8397, 0.6592], ["Hf", 0.13, 0.9855, 0.8157], ["Hf", 0.1323, 0.6642, 0.5593], ["O", 0.2405, 0.6054, 0.51], ["O", 0.0748, 0.0548, 0.4857], ["Hf", 0.3542, 0.4862, 0.7846], ["Hf", 0.0213, 0.1909, 0.7621], ["Hf", 0.0218, 0.9166, 0.6998], ["O", 0.5957, 0.3288, 0.9053], ["O", 0.3386, 0.28, 0.8879], ["Hf", 0.6067, 0.6436, 0.9027], ["O", 0.1265, 0.7919, 0.5115], ["O", 0.9854, 0.7591, 0.5735], ["Hf", 0.2775, 0.6712, 0.658], ["Hf", 0.6456, 0.1632, 0.922], ["O", 0.1257, 0.2137, 0.8924], ["O", 0.7174, 0.0093, 0.9386], ["O", 0.5502, 0.7389, 0.9466], ["O", 0.2013, 0.1312, 0.7958], ["Tm", 0.3193, 0.1996, 0.747], ["O", 0.9823, 0.0538, 0.8056], ["O", 0.6279, 0.9467, 0.7834], ["O", 0.9407, 0.0332, 0.8949], ["O", 0.6774, 0.5188, 0.8592], ["O", 0.1354, 0.5712, 0.6605], ["Hf", 0.0865, 0.0655, 0.9219], ["O", 0.2642, 0.5395, 0.5876], ["O", 0.4231, 0.4409, 0.4883], ["O", 0.9893, 0.6063, 0.4998], ["O", 0.7997, 0.2075, 0.6592], ["O", 0.0375, 0.3511, 0.644], ["O", 0.5977, 0.5353, 0.5783], ["O", 0.3636, 0.3268, 0.9798], ["O", 0.5433, 0.9712, 0.5091], ["Hf", 0.0428, 0.533, 0.9264], ["Hf", 0.7074, 0.5164, 0.6306], ["O", 0.9455, 0.0593, 0.7248], ["Tm", 0.863, 0.6526, 0.8379], ["O", 0.5177, 0.0937, 0.8899], ["Hf", 0.133, 0.7245, 0.7753], ["Hf", 0.9368, 0.9317, 0.6015], ["Hf", 0.1559, 0.4075, 0.6917], ["O", 0.251, 0.3609, 0.6424], ["O", 0.0032, 0.6557, 0.7991], ["Tm", 0.973, 0.1261, 0.536], ["Tm", 0.7265, 0.9771, 0.5321], ["Hf", 0.9078, 0.7619, 0.5182], ["O", 0.4491, 0.6833, 0.5313], ["O", 0.9034, 0.8446, 0.4607], ["O", 0.0998, 0.8992, 0.9435], ["O", 0.3835, 0.052, 0.7136], ["O", 0.4726, 0.916, 0.8451], ["O", 0.8256, 0.5131, 0.6829], ["Hf", 0.5848, 0.0457, 0.8331], ["O", 0.0174, 0.4863, 0.7236], ["Tm", 0.1887, 0.9537, 0.5204]]}, "structure_after_r2scan": {"lattice_angstrom": [[11.782, 0.0, 0.0], [0.0, 11.782, 0.0], [0.0, 0.0, 32.244]], "sites_fractional": [["Ga", 0.003, 0.9692, 0.4469], ["In", 0.2864, 0.322, 0.4759], ["Ga", 0.9787, 0.5083, 0.4545], ["In", 0.2519, 0.7373, 0.4617], ["Ga", 0.4739, 0.974, 0.4595], ["In", 0.7918, 0.2595, 0.4621], ["Ga", 0.5282, 0.5129, 0.4528], ["In", 0.7298, 0.7441, 0.4471], ["As", 0.1234, 0.3834, 0.4195], ["As", 0.3791, 0.1408, 0.4245], ["As", 0.1344, 0.8576, 0.406], ["As", 0.3933, 0.6275, 0.4115], ["As", 0.6285, 0.3605, 0.416], ["As", 0.8955, 0.1228, 0.4103], ["As", 0.6005, 0.8815, 0.408], ["As", 0.8761, 0.6259, 0.4054], ["Ga", 0.007, 0.2525, 0.3667], ["In", 0.2577, 0.0093, 0.3682], ["Ga", 0.0012, 0.7498, 0.3636], ["In", 0.252, 0.502, 0.3672], ["Ga", 0.5007, 0.2468, 0.3692], ["In", 0.7516, 0.0045, 0.3658], ["Ga", 0.4965, 0.7494, 0.3632], ["In", 0.7441, 0.4907, 0.3646], ["As", 0.1151, 0.125, 0.3197], ["As", 0.385, 0.375, 0.3197], ["As", 0.1151, 0.625, 0.3197], ["As", 0.385, 0.875, 0.3197], ["As", 0.6151, 0.125, 0.3197], ["As", 0.885, 0.375, 0.3197], ["As", 0.6151, 0.625, 0.3197], ["As", 0.885, 0.875, 0.3197], ["Ga", 0.0, 0.0, 0.274], ["In", 0.25, 0.25, 0.274], ["Ga", 0.0, 0.5, 0.274], ["In", 0.25, 0.75, 0.274], ["Ga", 0.5, 0.0, 0.274], ["In", 0.75, 0.25, 0.274], ["Ga", 0.5, 0.5, 0.274], ["In", 0.75, 0.75, 0.274], ["As", 0.1151, 0.375, 0.2284], ["As", 0.385, 0.125, 0.2284], ["As", 0.1151, 0.875, 0.2284], ["As", 0.385, 0.625, 0.2284], ["As", 0.6151, 0.375, 0.2284], ["As", 0.885, 0.125, 0.2284], ["As", 0.6151, 0.875, 0.2284], ["As", 0.885, 0.625, 0.2284], ["Ga", 0.0, 0.25, 0.1827], ["In", 0.25, 0.0, 0.1827], ["Ga", 0.0, 0.75, 0.1827], ["In", 0.25, 0.5, 0.1827], ["Ga", 0.5, 0.25, 0.1827], ["In", 0.75, 0.0, 0.1827], ["Ga", 0.5, 0.75, 0.1827], ["In", 0.75, 0.5, 0.1827], ["As", 0.1151, 0.125, 0.137], ["As", 0.385, 0.375, 0.137], ["As", 0.1151, 0.625, 0.137], ["As", 0.385, 0.875, 0.137], ["As", 0.6151, 0.125, 0.137], ["As", 0.885, 0.375, 0.137], ["As", 0.6151, 0.625, 0.137], ["As", 0.885, 0.875, 0.137], ["Ga", 0.9974, 0.0071, 0.0893], ["In", 0.2441, 0.2526, 0.0921], ["Ga", 0.9935, 0.5081, 0.0911], ["In", 0.2471, 0.7476, 0.0884], ["Ga", 0.5032, 0.9976, 0.0928], ["In", 0.7456, 0.252, 0.0895], ["Ga", 0.4997, 0.5061, 0.0897], ["In", 0.751, 0.7453, 0.0898], ["As", 0.1088, 0.3808, 0.0472], ["As", 0.3848, 0.1229, 0.0518], ["As", 0.1128, 0.8818, 0.0431], ["As", 0.385, 0.6279, 0.0382], ["As", 0.6169, 0.3875, 0.0439], ["As", 0.8805, 0.1313, 0.0408], ["As", 0.6093, 0.8716, 0.0455], ["As", 0.8982, 0.6397, 0.0428], ["Ga", 0.9871, 0.2778, 0.9963], ["In", 0.2746, 0.988, 0.0024], ["Ga", 0.0049, 0.7982, 0.9837], ["In", 0.2708, 0.4644, 0.9997], ["Ga", 0.491, 0.2528, 0.0078], ["In", 0.7608, 0.9758, 0.0009], ["Ga", 0.4816, 0.7805, 0.993], ["In", 0.7746, 0.5015, 0.9998], ["Hf", 0.4618, 0.3763, 0.8773], ["O", 0.4366, 0.5227, 0.9073], ["O", 0.8645, 0.8522, 0.9675], ["O", 0.7782, 0.9268, 0.5923], ["O", 0.684, 0.3796, 0.7539], ["Hf", 0.6473, 0.6626, 0.5432], ["O", 0.3882, 0.8877, 0.9697], ["O", 0.8229, 0.4854, 0.7971], ["Hf", 0.306, 0.8737, 0.7166], ["O", 0.9134, 0.3979, 0.9656], ["Hf", 0.5924, 0.2442, 0.7708], ["O", 0.1405, 0.7959, 0.8299], ["Hf", 0.1143, 0.7734, 0.8931], ["O", 0.6885, 0.6674, 0.7977], ["O", 0.6019, 0.4354, 0.6658], ["O", 0.1566, 0.8841, 0.7592], ["O", 0.4865, 0.6501, 0.848], ["O", 0.1829, 0.9675, 0.8762], ["O", 0.8054, 0.1491, 0.5129], ["O", 0.5941, 0.8062, 0.5792], ["Hf", 0.162, 0.3946, 0.5937], ["Tm", 0.3695, 0.9352, 0.9023], ["Hf", 0.9126, 0.2669, 0.6191], ["Hf", 0.8132, 0.8791, 0.904], ["O", 0.1118, 0.9994, 0.5741], ["O", 0.2611, 0.3656, 0.5393], ["O", 0.945, 0.7817, 0.8789], ["O", 0.0607, 0.8553, 0.6402], ["O", 0.2247, 0.7478, 0.5995], ["O", 0.0825, 0.1774, 0.9685], ["O", 0.9142, 0.5077, 0.8866], ["O", 0.1674, 0.4107, 0.9454], ["O", 0.293, 0.4559, 0.7259], ["O", 0.1464, 0.5998, 0.887], ["O", 0.4098, 0.5749, 0.6629], ["Tm", 0.2259, 0.9234, 0.6225], ["O", 0.7334, 0.9834, 0.8603], ["O", 0.266, 0.0731, 0.9443], ["Hf", 0.2401, 0.2459, 0.9386], ["O", 0.8191, 0.4023, 0.5996], ["Tm", 0.9089, 0.4714, 0.5445], ["O", 0.2757, 0.6191, 0.8012], ["O", 0.3023, 0.3075, 0.7884], ["O", 0.5126, 0.3821, 0.8154], ["O", 0.6612, 0.9505, 0.6887], ["O", 0.6974, 0.5268, 0.9431], ["Hf", 0.6491, 0.5056, 0.7983], ["O", 0.3048, 0.4471, 0.8475], ["O", 0.0152, 0.301, 0.5629], ["O", 0.4558, 0.8362, 0.7453], ["O", 0.1504, 0.2405, 0.7228], ["Hf", 0.3242, 0.6151, 0.8668], ["O", 0.3613, 0.8775, 0.4858], ["O", 0.6288, 0.6071, 0.4811], ["O", 0.9181, 0.9448, 0.5332], ["O", 0.7229, 0.7386, 0.8852], ["O", 0.3434, 0.9442, 0.5686], ["Tm", 0.8471, 0.1205, 0.8484], ["O", 0.2361, 0.7112, 0.7161], ["O", 0.8147, 0.6285, 0.5433], ["O", 0.0524, 0.5249, 0.5784], ["O", 0.483, 0.1055, 0.7842], ["Hf", 0.461, 0.8535, 0.5438], ["O", 0.1843, 0.9748, 0.6867], ["O", 0.7868, 0.6677, 0.6462], ["O", 0.6772, 0.1768, 0.8214], ["Tm", 0.7128, 0.8348, 0.6408], ["O", 0.8839, 0.2387, 0.7412], ["Tm", 0.9633, 0.6047, 0.6819], ["Hf", 0.4684, 0.4544, 0.6999], ["Hf", 0.3647, 0.5306, 0.5388], ["O", 0.8741, 0.9331, 0.6641], ["O", 0.0046, 0.7437, 0.721], ["Hf", 0.5499, 0.9864, 0.7348], ["O", 0.7921, 0.2147, 0.9017], ["O", 0.0409, 0.6662, 0.9542], ["O", 0.8885, 0.3993, 0.4824], ["Hf", 0.8623, 0.4056, 0.7437], ["Tm", 0.7697, 0.3973, 0.9039], ["O", 0.0284, 0.2795, 0.8088], ["Hf", 0.802, 0.0744, 0.6994], ["Tm", 0.5365, 0.7709, 0.8003], ["O", 0.7379, 0.804, 0.5093], ["O", 0.5935, 0.1681, 0.9797], ["O", 0.5022, 0.5338, 0.7551], ["O", 0.2933, 0.7651, 0.896], ["Tm", 0.1916, 0.2829, 0.8376], ["O", 0.9318, 0.1072, 0.5969], ["O", 0.6651, 0.1281, 0.7336], ["O", 0.4643, 0.2941, 0.7286], ["O", 0.3448, 0.8235, 0.6598], ["Hf", 0.1296, 0.9669, 0.8154], ["Hf", 0.1345, 0.6658, 0.5581], ["O", 0.2441, 0.6068, 0.5093], ["O", 0.0886, 0.0575, 0.485], ["Hf", 0.3576, 0.4651, 0.7851], ["Hf", 0.0316, 0.173, 0.7624], ["Hf", 0.0302, 0.9006, 0.6992], ["O", 0.5906, 0.3117, 0.908], ["O", 0.3398, 0.2643, 0.8896], ["Hf", 0.6011, 0.6282, 0.9034], ["O", 0.1344, 0.7962, 0.5107], ["O", 0.9912, 0.7639, 0.5715], ["Hf", 0.2729, 0.6593, 0.6556], ["Hf", 0.6401, 0.1452, 0.9227], ["O", 0.127, 0.1959, 0.891], ["O", 0.7129, 0.9928, 0.9404], ["O", 0.546, 0.7252, 0.9473], ["O", 0.1996, 0.1084, 0.7924], ["Tm", 0.3213, 0.1767, 0.744], ["O", 0.9843, 0.0443, 0.8089], ["O", 0.6297, 0.9248, 0.7857], ["O", 0.9344, 0.0166, 0.8968], ["O", 0.671, 0.5003, 0.8615], ["O", 0.1315, 0.5586, 0.6612], ["Hf", 0.0829, 0.0502, 0.9215], ["O", 0.2676, 0.5405, 0.5886], ["O", 0.4268, 0.4383, 0.4891], ["O", 0.9999, 0.6063, 0.5002], ["O", 0.8099, 0.1936, 0.6597], ["O", 0.0404, 0.3418, 0.6449], ["O", 0.6232, 0.5475, 0.5849], ["O", 0.36, 0.3133, 0.9806], ["O", 0.5535, 0.9698, 0.5105], ["Hf", 0.0393, 0.5189, 0.9267], ["Hf", 0.7221, 0.5084, 0.6355], ["O", 0.9559, 0.0377, 0.7267], ["Tm", 0.8582, 0.6365, 0.8383], ["O", 0.5131, 0.0725, 0.8912], ["Hf", 0.1316, 0.7058, 0.7749], ["Hf", 0.9528, 0.9314, 0.5989], ["Hf", 0.1557, 0.3956, 0.6929], ["O", 0.2553, 0.3564, 0.643], ["O", 0.9981, 0.6437, 0.7986], ["Tm", 0.9824, 0.1304, 0.534], ["Tm", 0.7367, 0.9793, 0.5324], ["Hf", 0.9157, 0.764, 0.5158], ["O", 0.4572, 0.6781, 0.5342], ["O", 0.9102, 0.8465, 0.4594], ["O", 0.0965, 0.884, 0.9443], ["O", 0.3958, 0.0294, 0.7124], ["O", 0.4657, 0.8963, 0.8448], ["O", 0.8257, 0.479, 0.6888], ["Hf", 0.5774, 0.0258, 0.8335], ["O", 0.0197, 0.4676, 0.7258], ["Tm", 0.2037, 0.9563, 0.5205]]}, "definitions": "The barrier for holes is the channel's valence edge less the insulator's, and that for electrons is the insulator's conduction edge less the channel's. By our own rule, the glass's valence edge passes over one filled level for every 20 anions, which in oxides usually puts it 0.2 to 0.7 eV under the highest, and with nitrogen can put it further. Its conduction edge passes over up to as many empty levels that are spread over fewer than ten atoms.", "run_times": ["r²SCAN and HSE06 on the channel's crystal in our DFT code (8 atoms): 279 s on 16 vCPUs (AMD EPYC).", "melt, quench and vibrations of the glass with PET-MAD, 6 runs (97 atoms): 1,733 to 1,949 s each on 4 vCPUs (AMD EPYC).", "r²SCAN relaxation of the glass in our DFT code, 6 runs (97 atoms): 218 to 363 s each on 16 vCPUs (Intel Xeon).", "levels of the glass in our DFT code, once with HSE06 and twice with dielectric-dependent PBE0, 6 runs (97 atoms): 447 to 944 s each on 16 vCPUs (AMD EPYC, Intel Xeon).", "melt and quench of the insulator on the channel with PET-MAD, 10 runs (234 atoms): 416 to 1,401 s each on 16 vCPUs (AMD EPYC, Intel Xeon).", "r²SCAN relaxation of the stack in our DFT code, 10 runs (234 atoms): 412 to 1,398 s each on 16 vCPUs (Intel Xeon)."]}